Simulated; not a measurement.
{"formula": "CuGa2AsTe2", "space_group": "I-4m2", "property": "Pockels effect", "method": {"name": "r²SCAN perturbation theory for χ⁽²⁾, the Raman tensors and the Born charges, and r²SCAN+rVV10 finite displacements for the vibrations at Γ, in a clamped cell at 0 K and at low optical frequency", "program": "The DFT code, with our own scripts for combining those by Veithen, Gonze and Ghosez's formula", "known_error": "The error of these figures isn't known, since our tests against measurement counted no such run."}, "notes": ["Copper's filled 3d levels lie too high in r²SCAN, which often makes the gap far too narrow, so the electrons' response may be several times too large.", "If spin–orbit coupling, which this response leaves out, makes the real gap narrower than r²SCAN's is without it, the electrons' response is probably larger, and if it closes or inverts the gap these values don't hold.", "The remaining notes are on the crystal's structure and ground state.", "The ground state's two gaps alone don't show whether spin–orbit coupling has inverted the bands.", "r²SCAN+rVV10 puts Cu's and Ag's filled d levels too high, so such a compound's gap is typically 0.6 to 1.1 eV too narrow, and can close.", "With spin–orbit coupling a gap in r²SCAN+rVV10 is usually too narrow, unless the bands are inverted, so it needn't be nearer the real one than the gap without."], "caution": "Some of these results are doubtful; see the notes after them.", "values": {"largest_r_pm_per_V": null, "largest_n3r_pm_per_V": null, "largest_n3r_over_the_permittivity_along_the_field_pm_per_V": null}, "structure": {"cell": {"a": 4.141, "c": 17.755}, "sites": [["Cu", "2a", 0, 0, 0], ["Ga", "4e", 0, 0, 0.3266], ["As", "2c", 0, 0.5, 0.25], ["Te", "4f", 0, 0.5, 0.582]], "relaxed_in": "r²SCAN+rVV10", "starting_structure": "a calculated one, made by putting other elements into a structure from the Materials Project or the Crystallography Open Database and relaxing it with the learned potential PET-OMat"}, "ground_state": {"method": "r²SCAN+rVV10", "program": "dft", "energy_above_hull_meV_per_atom": 17, "magnetic_order": "none"}, "notes_on_the_results": {"notes": ["This run failed a check, so its figures are only in these notes, as calculated, and aren't given as values. In r²SCAN+rVV10 the least direct gap is only 0.41 eV, which is too small for us to rely on a response of third order.", "The electrons' response keeps r²SCAN's own gap, which is about 0.4 eV on its k-mesh, though a mesh can miss the band edges. The cell is clamped, as above its acoustic resonances, so the part that a piezoelectric strain adds is left out.", "r in pm/V, with its electrons' and its ions' parts in brackets, and x, y and z along a, b and c: r₁₃ = −6.80 (−7.34, +0.54), r₅₁ = −5.91 (−6.93, +1.02), and symmetry gives the rest.", "The largest coefficient for any polarisation of the light and direction of the field is 7.23 pm/V, for light polarised at θ = 60° from z and φ = 0° from x, and a field at θ = 45° from z and φ = 0° from x. The clamped permittivity along that field is 14.1.", "Of that coefficient, taken as positive, the electrons give +8.14 pm/V and the ions −0.91. The ions' largest parts come from the vibrations at 198 cm⁻¹ (−0.34 pm/V, with its kinetic energy 61% on Ga and 37% on Te), 244 cm⁻¹ (−0.23 pm/V, with 55% on As and 45% on Ga) and 68 cm⁻¹ (−0.19 pm/V, with 50% on Ga, 29% on Te and 21% on As).", "The electrons' refractive index n at low frequency is 3.478 for light polarised across c and 3.581 along it. A field E changes the refractive index n by −n³rE/2.", "The product n³r reaches 311 pm/V, for about the same light and field as r.", "The ratio of n³r to the clamped permittivity along the field reaches 22.0 pm/V, for about the same light and field as r."]}, "run_times": {"this_property": ["r²SCAN DFPT Raman tensors and χ⁽²⁾ with their ground state (6 atoms, 64 k-points, 1,728-point k-mesh for the density and further k-points of its own for the field's response): 12 min on 16 vCPUs (AMD EPYC).", "r²SCAN+rVV10 finite-difference Γ-point phonons with their ground state (6 atoms, 243 k-points): 59 s on 16 vCPUs (AMD EPYC).", "r²SCAN DFPT permittivity and Born charges with their ground state (6 atoms, 243 k-points, 3,087-point k-mesh for the density and further k-points of its own for the field's response): 34 s on 16 vCPUs (AMD EPYC).", "Together these used 3.5 vCPU-hours."]}}